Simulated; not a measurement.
{"formula": "ThCo", "space_group": "Cmcm", "property": "optical response and colour of a metal", "method": {"name": "r²SCAN", "program": "dft", "known_error": "In our tests on 21 metals, its reflectance near 633 nm missed the measured one by 4 percentage points in the median, but by 19 to 28 in copper, TiN and AuAl₂, and in an earlier test by 38 in VN."}, "notes": ["The spectrum is that of independent particles, without local fields or spin–orbit coupling. The free electrons' damping isn't calculated, but taken as 0.1 eV. The transitions between bands are smeared by 0.1 eV, and their lifetimes, which would smooth peaks and dips, are left out.", "A reflectance is a flat surface's at normal incidence, and the colour is that of its mirror reflection in daylight. They and ε are means over polarisations. The film is free-standing and has that mean ε, and the sunlight is AM1.5G. The sphere is far smaller than the wavelength, and a value for a range is a mean over photon energy.", "The lowest plasmon is taken as the first energy at which ε₁ rises through zero with an ε₂ under 2, or under 5 if that zero is sharp. The strongest peak of energy loss can lie far higher. Over 8 eV ε₁ often grazes zero, so the plasmon can be many eV wide, and another zero could have counted. Its energy hasn't been tested against measurement."], "caution": "The crystal's structure or ground state is in some doubt; see the notes after the results.", "values": {"unscreened_plasma_energy_of_free_electrons_eV": 5.41, "least_unscreened_plasma_energy_over_polarisations_eV": 4.02, "polarisation_of_plasmon_and_onset": "along c", "lowest_plasmon_eV": 13.6, "interband_onset_eV": null, "reflectance_percent": {"450 nm": 59, "550 nm": 61, "633 nm": 61, "650 nm": 61}, "permittivity_at_633_nm": {"ε1": -0.76, "ε2": 32}, "interband_ε2": {"0.5 eV": 35, "0.75 eV": 49, "1 eV": 42, "1.25 eV": 36, "1.5 eV": 36, "2 eV": 31, "3 eV": 20, "5 eV": 11}, "plasmonic_quality_−ε1/ε2_at_633_nm": 0.02, "colour_CIELAB": {"L*": 83, "a*": 0, "b*": 2, "C*": 2}, "sunlight_absorbed_by_an_opaque_piece_percent": 37, "daylight_through_a_10_nm_film_percent": 15, "width_of_hyperbolic_range_eV": 0.0, "absorption_of_a_small_sphere_in_water_um2_per_um3": {"400 to 700 nm": 11, "700 to 1350 nm": 3.6}, "mean_interband_ε2_from_800_to_2500_nm": 41}, "structure": {"cell": {"a": 3.691, "b": 11.252, "c": 3.933}, "sites": [["Th", "4c", 0, 0.1322, 0.25], ["Co", "4c", 0, 0.4088, 0.25]], "relaxed_in": "r²SCAN", "starting_structure": "a measured one from the Crystallography Open Database"}, "ground_state": {"method": "r²SCAN", "program": "dft", "energy_above_hull_meV_per_atom": 0, "magnetic_order": "none"}, "notes_on_the_results": {"notes": ["The free electrons' plasma energy is 5.41 eV (6.0 along a, 4.0 along b and 6.0 along c). The plasmon is given for light polarised along c, where the crystal conducts best. With the transitions between bands, the lowest plasmon lies at 13.60 eV, where that polarisation's ε₁ rises through zero and ε₂, with the free electrons' part, is 0.74.", "Up to 8 eV, the mean ε₂ of the transitions between bands has a local peak of 50 at 0.8 eV. For light polarised along c, the ε₂ of the transitions between bands is already over 1 at 0.3 eV, the lowest energy that is looked at, so no onset is given. A clear window, in which it stays under 1 just above the plasmon, is looked for only where the plasmon lies under 5 eV.", "At 633 nm, by axis, ε is −4.0 + 36i along a, 6.6 + 30i along b and −4.9 + 29i along c. Depending on the polarisation, it reflects 65% along a, 57% along b and 62% along c, a contrast of 7 points by the unrounded values.", "The absorption of a small sphere of it in water has no strong, clear peak between 0.5 and 5 eV, but rises to 48 μm² per μm³ by 5 eV. The sphere's plasmon needs ε₁ near −3.5 and a small ε₂.", "From 0.60 eV to 2.23 eV, ε₁ is negative for one polarisation and positive for another. But to count as hyperbolic it has to be larger in size than ε₂ in both, and no such range is 0.05 eV wide. Within that stretch it comes nearest at 1.18 eV, where ε is 3.3 + 48i along a, 12 + 28i along b and −17 + 40i along c.", "The remaining notes are on the crystal's structure and ground state.", "Only estimates put some other structures of this formula higher, so one may still be lower. They rest partly on a stored DFT result in the DFT code's r²SCAN, and partly on structures that a learned potential relaxed, and DFT didn't."]}, "run_times": {"this_property": ["r²SCAN single point with independent-particle optics (4 atoms, 756 k-points, 59 empty bands): 12 min on 4 vCPUs (AMD EPYC)."]}}